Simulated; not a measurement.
{"formula": "PbFeO(BO3)", "space_group": "Pnma", "property": "relaxed structure and ground state", "method": {"name": "optB88-vdW", "program": "VASP 6.6.1", "in_general": "The crystal is relaxed with density functional theory in VASP, a plane-wave PAW code, using optB88-vdW, a nonlocal van der Waals functional, with spin. DFT starts from a learned potential's guess (PET-MAD or PET-OMat) where that lies near the starting structure, and from the starting structure too where the guess goes far. A few collinear magnetic orders are tried wherever a moment survives, and the relaxation keeps the starting symmetry unless such an order lowers it. All this is at 0 K, for perfectly ordered crystals, without zero-point energy, spin–orbit coupling or a Hubbard U. VASP gives the energies, forces and stresses, and our own optimiser moves the atoms and the cell, with the stress corrected for the finite cutoff.", "caveats": ["Spin–orbit coupling, which is left out, may narrow or close this gap. In our tests on 186 insulators with lead, pooled over methods from PBE and r²SCAN to hybrids and G₀W₀, it took 0.3 eV off the gap in the median, and up to 1.4.", "This functional's exchange is a GGA's, which makes a magnetic insulator's gap far too narrow, or closes it. In our test rev-vdW-DF2 gave NiCl₂ 1.0 eV, where HSE06 gave 4.2."]}, "notes": ["This functional's exchange is a GGA's, which makes a magnetic insulator's gap far too narrow, or closes it. In our test rev-vdW-DF2 gave NiCl₂ 1.0 eV, where HSE06 gave 4.2."], "values": {"volume_Å3_per_atom": 12.36, "density_g_per_cm3": 6.49, "formation_energy_eV_per_atom": -1.853, "band_gap_eV": 0.29, "least_direct_gap_eV": 0.34, "magnetic_order": "antiferromagnetic", "net_spin_moment_μB_per_formula_unit": 0.0, "largest_atomic_spin_moment_μB": 3.41}, "structure": {"cell": {"a": 6.591, "b": 5.952, "c": 8.819}, "sites": [["Pb", "4c", 0.0175, 0.25, 0.3494], ["Fe", "4a", 0, 0, 0], ["B", "4c", 0.2816, 0.25, 0.7619], ["O", "4c", 0.2068, 0.25, 0.909], ["O", "4c", 0.3866, 0.25, 0.3997], ["O", "8d", 0.1789, 0.5467, 0.1895]], "relaxed_in": "optB88-vdW", "starting_structure": "a measured one from the Crystallography Open Database", "before_relaxation": {"space_group": "Pnma", "cell": {"a": 7.009, "b": 5.941, "c": 8.334}, "sites": [["Pb", "4c", 0.0562, 0.25, 0.357], ["Fe", "4a", 0, 0, 0], ["B", "4c", 0.28, 0.25, 0.7657], ["O", "4c", 0.182, 0.25, 0.9106], ["O", "4c", 0.3929, 0.25, 0.3845], ["O", "8d", 0.1697, 0.5494, 0.195]]}}, "measured": ["Measured at an unlisted temperature: a = 7.009 Å, b = 5.941 Å and c = 8.334 Å (Park et al., Chemistry of Materials, 2003; COD 4000265). The relaxed volume is 0.3% smaller. In the measured cell, the relaxed fractional coordinates put every atom within 0.28 Å of its measured place. One Pb atom's 4 nearest O in the measured crystal lie at a mean of 2.36 Å, and in the relaxed one the same atoms lie at a mean of 2.46 Å. Either the calculation or the measurement may be at fault, since published coordinates are often much less sure than the cell."], "notes_on_the_results": {"notes": ["Relaxed PbFeO(BO₃): space group Pnma, 28 atoms in the primitive cell, 12.36 Å³ per atom, 6.49 g/cm³", "Neighbours: Pb has 7 O (4 at 2.36 to 2.50 and 3 at 2.87 to 2.96 Å) [2 more O at 3.53 Å]. Fe has 6 O (2 at 1.89, 2 at 2.06 and 2 at 2.17 Å) [FeO₆ octahedron, uneven bonds, angles 83 to 97°]. B has 3 O at 1.39 Å. O1 has 1 B at 1.39 Å, 2 Fe at 2.17 Å and 1 Pb at 2.96 Å. O2 has 2 Fe at 1.89 Å (104° apart) and 2 Pb at 2.36 and 2.47 Å. O3 has 1 B at 1.39 Å, 1 Fe at 2.06 Å (B–O–Fe 127°) and 2 Pb at 2.50 and 2.87 Å. The shortest Fe–Fe distance is 2.98 Å, Pb–Fe 3.42 Å and Pb–Pb 3.73 Å.", "Formation energy: −1.853 eV per atom, from fcc Pb (space group Fm-3m), ferromagnetic bcc Fe (space group Im-3m), α-rhombohedral B (space group R-3m) and O₂ molecules.", "Magnetism: antiferromagnetic, with no net moment. Spins are opposed in all of the Fe–Fe pairs at 2.98 Å. The spins form alternating (010) layers, 3.0 Å apart. The moments within atomic spheres, whose radii are about 0.4 of each atom's shortest bond and so grow with it, are Fe ±3.41, O3 ±0.05 μB.", "This is the lowest state found from 13 collinear starts. On the structure relaxed from parallel spins, rougher runs with fewer k-points give the states these energies in meV per Fe, by the share of Fe–Fe pairs that are opposed: this order (all at 2.95 Å, none at 5.52 Å and none at 6.64 Å), −185; all at 2.95 Å, half at 5.52 Å and none at 6.64 Å, −174; all at 2.95 Å, half at 5.52 Å and all at 6.64 Å, −172; all at 2.95 Å, all at 5.52 Å and none at 6.64 Å, −161; parallel, 0. With each relaxed and with the full k-points, this state lies 200 meV per Fe below parallel spins. The list leaves out further states, from −105 up. In the list, the state at 0 is a metal.", "Band gap (optB88-vdW): 0.29 eV, indirect, from the zone-boundary point k = (0.5, 0.5, 0.5) to Γ. The least direct gap is 0.34 eV, at the zone-boundary point k = (0, 0.5, 0). Spin–orbit coupling, which is left out, may narrow or close this gap. In our tests on 186 insulators with lead, pooled over methods from PBE and r²SCAN to hybrids and G₀W₀, it took 0.3 eV off the gap in the median, and up to 1.4. Here k is in the reciprocal axes of the conventional cell."]}, "run_times": {"this_calculation": ["The learned potential PET-OMat, first guess at the structure, which DFT may not use (28 atoms): 12 s on 4 vCPUs (Intel Xeon).", "VASP, optB88-vdW single point, 20 runs: from 95 s (28 atoms, 54 k-points, light settings) to 27 min (56 atoms, 32 k-points, spin-polarised) on 32 vCPUs, summing to 3.1 h.", "The learned potential PET-OMat, finite-difference Hessian to precondition DFT's relaxation, 6 runs: from 11 s (28 atoms) to 21 s (56 atoms) on 4 vCPUs (AMD EPYC), summing to 95 s.", "VASP, optB88-vdW relaxation, 6 runs: from 12 min (28 atoms, 72 k-points, 6 steps) to 1.7 h (56 atoms, 18 k-points, spin-polarised, 8 steps) on 32 vCPUs (AMD EPYC), summing to 4.2 h.", "VASP, optB88-vdW single point with band energies (28 atoms, 72 k-points, bands at 187 k-points, spin-polarised): 53 min on 32 vCPUs (AMD EPYC).", "Together these used 264 vCPU-hours."]}}